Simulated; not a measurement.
{"formula": "PuOBr", "space_group": "P4/nmm", "property": "magnetic ground state among collinear orders", "method": {"name": "r²SCAN+U (U = 1 eV on Pu)", "program": "dft", "known_error": "Our tests don't give its error for the magnetic order of a compound of Np or Pu, and it can choose the wrong order, or give one to a crystal that really has none."}, "notes": ["The moments are spins alone, and a site's is that within a sphere whose radius is about 0.4 of its atom's shortest bond.", "The values with spin–orbit coupling rest on a further run, with no atom moved and the spins started along c. All the others leave it out.", "The moments on plutonium are the spins alone, without the orbital moment, which opposes the spin and is usually as large or larger. The real moments on plutonium, and their order, may be quite different, or they may vanish. With five 5f electrons plutonium's real moment is about 1 μB at most, and with six it is zero, so a larger spin here doesn't mean a larger real moment."], "caution": "Some of these results are doubtful; see the notes after them.", "structure": {"origin_choice": 2, "cell": {"a": 3.982, "c": 8.322}, "sites": [["Pu", "2c", 0.25, 0.25, 0.1472], ["O", "2a", 0.75, 0.25, 0], ["Br", "2c", 0.25, 0.25, 0.6618]], "relaxed_in": "r²SCAN+U (U = 1 eV on Pu)", "starting_structure": "a measured one from the Crystallography Open Database"}, "values": {"magnetic_order": "ferromagnetic", "kind_of_order_is_decided_in_this_method": false, "net_moment_μB_per_formula_unit": 5.0, "magnetisation_T": 0.88, "site_moments_μB": {"Pu": 4.34, "O": -0.04}, "with_spin_orbit": {"sizes_of_spin_moments_μB": {"Pu": 4.17}, "net_spin_moment_μB_per_formula_unit": 4.84}, "without_it_on_the_same_k_points": {"sizes_of_spin_moments_μB": {"Pu": 4.34}, "net_spin_moment_μB_per_formula_unit": 5.0}, "list_of_orders": [{"order": "parallel spins", "energy_meV_per_magnetic_atom": 0}, {"order": "spins opposed in none of the Pu–Pu pairs at 3.73 Å, none at 3.98 Å and all at 6.51 Å", "energy_meV_per_magnetic_atom": 0.3}, {"order": "spins opposed in all of the Pu–Pu pairs at 3.73 Å, none at 3.98 Å and none at 6.51 Å", "energy_meV_per_magnetic_atom": 1.0}, {"order": "spins opposed in all of the Pu–Pu pairs at 3.73 Å, none at 3.98 Å and all at 6.51 Å", "energy_meV_per_magnetic_atom": 1.2}]}, "ground_state": {"method": "r²SCAN+U", "program": "dft", "energy_above_hull_meV_per_atom": 0}, "notes_on_the_results": {"notes": ["By their coarse meshes of k-points, the list's energies can be several meV off.", "Its volume ends 8% larger and its cell's c ends 10% longer than in the measured structure from which it began, which is beyond the usual error.", "The magnetic order is undecided, since the lowest states are too close to rank with confidence. One of them has opposed spins and no net moment, and the values are for another.", "This is the lowest state found from eight collinear starts. The list's distances and energies, per Pu, are from rougher runs with fewer k-points, on the structure relaxed from parallel spins. With the full k-points, and relaxed only where that promised a gain, the best other state lies 0.3 meV per Pu higher. In the rougher runs, an opposed order at +2.3 meV per Pu has a gap in r²SCAN+U that is 0.15 eV wider than parallel spins'. The list leaves out further states, from +1.4 up.", "An order of the f orbitals shifts atoms by up to 0.05 Å, which is averaged out in the structure that is given. Before that averaging, Pu has 4 O (1 at 2.28, 2 at 2.34 and 1 at 2.40 Å).", "The electrons with a U may settle in several states, and this is the lowest that a search found in this cell. The orbitals with a U have less symmetry than the starting structure, and the atoms were free to follow. A run that starts from free atoms' orbitals, with high parallel spins, ends instead in another insulating state. That lies 27 meV per atom above the lowest state that a search of the orbitals finds, with both on a starting guess that a learned potential had relaxed and DFT hadn't."]}}